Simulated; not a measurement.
{"material": "Er₅Ga₃ on GaN(0001)", "family": "contacts to nitride semiconductors", "design": {"semiconductor": "GaN", "face": "(0001)", "contact": "Er5Ga3"}, "name": "Er₅Ga₃ on GaN(0001)", "semiconductor": "GaN", "semiconductor_face": "(0001)", "contact": "Er5Ga3", "contact_structure": "relaxed from COD 1525047", "contact_space_group": "P6_3/mcm", "spin": "none, so any magnetic order is left out", "terminating_element": null, "segregated_element": null, "method": "Periodic cells of alternating semiconductor and contact, each with two interfaces and its own orientation of the contact, which takes the strain. The learned potential PET-MAD chose each cell's endings and arrangement. Our DFT code then relaxed all but the semiconductor's middle in r²SCAN (PAW, 480 eV). That build's own runs of the bulk crystals set its energies and levels against tables of the crystals' lattices, energies of formation and HSE06 band edges. A barrier joins r²SCAN's Fermi level to the bulk's HSE06 band edges through the electrostatic potential in that middle, with spin–orbit coupling in the valence edge. It is the named face's, and the interface energy is the mean of that face's and the opposite one's. The interface energy is against the bulk semiconductor and the strained contact, whose strain energy is the learned potential's, at the chemical potentials given, which are in the middle of any range that is left free, and against the pure element for any added atoms. That with no reservoir has each cell at the potentials that favour it least, of those that the two crystals allow. A relaxation has settled once its forces are under 0.12 eV/Å and the next step promises under 0.03 eV, or once they are under 0.35 eV/Å and two steps have gained under 0.03 eV.", "check_against_measurements": {"summary": "This method failed its comparison with measurements on such contacts. Against published electron barriers of 13 contacts on GaN and AlN, it was 1.16 eV off (root mean square), though studies of n-type and p-type layers differ by more than that among themselves. Within one study, the difference between two contacts was 1.00 eV off, which is worse than the 0.42 eV of predicting none. AlGaN₂, BN, most compounds and interface energies are unchecked. That comparison came before the search was made to favour stoichiometric faces, and a rerun of most of its cases was still worse than predicting none. The calculated gaps of GaN and AlN are 3.15 and 5.61 eV, against a measured 3.43 (Liu et al., MRS Proceedings) and 6.02 (Physical Review B 82, 075208, 2010). So these values are this method's, and aren't known to be a real contact's.", "properties": {}}, "notes": ["on this polar face the barrier is rough, as the potential's slope in the semiconductor's middle is followed in a straight line to the face", "the 4f electrons of Er are held in the core, as for a trivalent atom", "every interface is clean and at 0 K; the search lets the outer 3 to 4 Å of each crystal mix, which for a reactive metal can take up most or all of the contact, as that may be only 11 Å thick", "the search is short and can miss the lowest arrangement, and the barriers have no image lowering or band bending", "the k-mesh is shifted to leave out the zone's centre, so states at a band's very edge aren't sampled; a negative barrier means that the Fermi level lies in the band, and its size is rough", "VASP supplied the band edges' small steps from the k-mesh to the true extrema, and the spin–orbit shift", "the learned potential was given Y in place of Er", "in choosing the cells, any more or less N than a stoichiometric face has was priced at whichever end of the semiconductor's range of chemical potentials favours it least", "the search could add or remove outer atoms, so the element that meets the contact needn't be the one that usually ends this face"], "caution": "Some of these results are doubtful; see the notes after them.", "electron_barrier_eV": 0.4, "hole_barrier_eV": 2.75, "hse06_band_gap_eV": 3.15, "interface_energy_J_per_m2": -0.35, "interface_energy_with_no_reservoir_J_per_m2": 0.32, "values_are": "means over the cells", "cells_without_a_result": 0, "barrier_standard_error_eV": 0.27, "barrier_standard_error_is": "from the 0.27 eV by which such a contact's cells usually scatter", "chemical_potentials_against_the_elements_eV": {"Ga": -0.65, "N": -0.65, "Er": -0.51}, "cells": [{"contact_face": "(0001)", "contact_strains_percent": [-0.5, -0.5], "area_angstrom2": 61.6, "formula": "Er28Ga71N62", "electron_barrier_eV": 0.4, "hole_barrier_eV": 2.75, "interface_energy_J_per_m2": -0.35, "rough_electron_barrier_at_the_opposite_face_eV": 0.42, "depth_of_the_deepest_atom_whose_bonding_differs_from_the_bulks_angstrom": 5.2, "k_mesh": [4, 4, 1], "largest_force_eV_per_angstrom": 0.066, "relaxation_settled": true, "thickest_mixed_layer_angstrom": 1.6, "contact_atoms": 42, "contact_atoms_over_3.6_angstrom_from_the_semiconductors": 23, "structure_from_the_learned_potential": {"lattice_angstrom": [[-1.594, 8.284, 0.0], [-6.377, -5.523, 0.0], [3.714, 2.254, 39.717]], "species": ["Er", "Er", "Ga", "Ga", "N", "N", "Er", "Er", "Er", "Er", "N", "N", "N", "N", "N", "N", "N", "Ga", "Ga", "Ga", "Ga", "Ga", "Ga", "Ga", "N", "N", "N", "N", "N", "N", "N", "Ga", "Ga", "Ga", "Ga", "Ga", "Ga", "Ga", "N", "N", "N", "N", "N", "N", "N", "Ga", "Ga", "Ga", "Ga", "Ga", "Ga", "Ga", "N", "N", "N", "N", "N", "N", "N", "Ga", "Ga", "Ga", "Ga", "Ga", "Ga", "Ga", "N", "N", "N", "N", "N", "N", "N", "Ga", "Ga", "Ga", "Ga", "Ga", "Ga", "Ga", "N", "N", "N", "N", "N", "N", "N", "Ga", "Ga", "Ga", "Ga", "Ga", "Ga", "Ga", "N", "N", "N", "N", "N", "N", "N", "Ga", "Ga", "Ga", "Ga", "Ga", "Ga", "Ga", "Ga", "Ga", "N", "N", "Ga", "N", "Ga", "N", "N", "N", "N", "Ga", "Ga", "Ga", "N", "Er", "Er", "N", "Er", "N", "Er", "Ga", "N", "Ga", "Ga", "Er", "Er", "Ga", "Ga", "Er", "Er", "Er", "Ga", "Er", "Er", "Ga", "Er", "Er", "Er", "Ga", "Ga", "Er", "Er", "Ga", "Ga", "Er", "Er", "Er", "Ga", "Er", "Er", "Ga", "Er"], "cartesian_positions_angstrom": [[-4.172, 3.042, -15.353], [-4.809, -2.793, -15.044], [-1.335, 3.703, -14.638], [-3.285, 0.29, -14.537], [-4.83, -0.86, -13.948], [-4.487, 4.901, -13.928], [-6.259, 0.452, -12.987], [-0.984, 1.052, -12.637], [-3.316, 3.704, -12.318], [-3.448, -1.757, -12.308], [-1.617, 2.699, -10.869], [-0.011, 0.051, -10.803], [-3.226, 5.473, -10.82], [-6.37, 0.043, -10.729], [-4.743, 2.763, -10.74], [-3.146, -0.057, -10.736], [-4.768, -2.706, -10.673], [-6.378, 1.91, -10.102], [-1.55, 4.6, -10.099], [-6.345, -3.625, -10.031], [-1.528, -0.944, -10.047], [-3.192, 1.754, -10.038], [-4.829, -0.861, -9.965], [-4.845, 4.571, -9.955], [-1.592, 4.593, -8.154], [-6.379, 1.858, -8.14], [-1.574, -0.937, -8.116], [-6.378, -3.669, -8.106], [-3.18, 1.828, -8.107], [-4.785, -0.902, -8.059], [-4.785, 4.6, -8.057], [-6.367, -5.517, -7.461], [-6.393, 0.023, -7.462], [-1.598, 2.765, -7.46], [-4.781, 2.742, -7.449], [-3.173, 5.514, -7.454], [-3.166, -0.007, -7.445], [-4.789, -2.75, -7.429], [-4.784, -2.76, -5.499], [-6.383, 0.005, -5.52], [-3.18, -0.002, -5.508], [-4.781, 2.755, -5.511], [0.001, 0.003, -5.519], [-1.594, 2.765, -5.518], [-3.183, 5.52, -5.516], [-6.379, -3.68, -4.861], [-1.592, 4.602, -4.86], [-4.784, -0.914, -4.864], [-6.378, 1.843, -4.861], [-1.588, -0.922, -4.862], [-3.185, 1.84, -4.862], [-4.779, 4.6, -4.864], [-6.377, -3.682, -2.917], [-1.594, 4.602, -2.917], [-4.783, -0.92, -2.917], [-6.377, 1.841, -2.917], [-1.594, -0.92, -2.917], [-3.188, 1.841, -2.917], [-4.783, 4.602, -2.917], [-4.783, -2.761, -2.277], [-6.377, 0.0, -2.277], [-3.188, 0.0, -2.277], [-4.783, 2.761, -2.277], [0.0, 0.0, -2.277], [-1.594, 2.761, -2.277], [-3.188, 5.522, -2.277], [-4.783, -2.761, -0.32], [-6.377, 0.0, -0.32], [-3.188, 0.0, -0.32], [-4.783, 2.761, -0.32], [0.0, 0.0, -0.32], [-1.594, 2.761, -0.32], [-3.188, 5.522, -0.32], [-6.377, -3.682, 0.32], [-1.594, 4.602, 0.32], [-4.783, -0.92, 0.32], [-6.377, 1.841, 0.32], [-1.594, -0.92, 0.32], [-3.188, 1.841, 0.32], [-4.783, 4.602, 0.32], [-6.377, -3.682, 2.277], [-1.594, 4.602, 2.277], [-4.783, -0.92, 2.277], [-6.377, 1.841, 2.277], [-1.594, -0.92, 2.277], [-3.188, 1.841, 2.277], [-4.783, 4.602, 2.277], [-4.783, -2.761, 2.917], [-6.377, 0.0, 2.917], [-3.188, 0.0, 2.917], [-4.783, 2.761, 2.917], [0.0, 0.0, 2.917], [-1.594, 2.761, 2.917], [-3.188, 5.522, 2.917], [-4.809, -2.776, 4.883], [-6.404, -0.014, 4.914], [-3.18, -0.042, 4.849], [-4.811, 2.769, 4.829], [0.013, 0.04, 4.915], [-1.598, 2.767, 4.915], [-3.145, 5.527, 4.899], [-6.396, -3.648, 5.623], [-1.599, 4.576, 5.62], [-4.796, -0.946, 5.471], [-6.385, 1.837, 5.5], [-1.554, -0.914, 5.491], [-3.21, 1.825, 5.475], [-4.776, 4.627, 5.426], [-4.594, -2.766, 8.214], [-4.401, 2.619, 7.533], [-4.691, -0.927, 7.429], [-4.657, 4.54, 7.356], [-3.192, 0.305, 7.586], [-6.238, 1.847, 7.51], [-6.222, -0.011, 8.171], [-3.244, 1.756, 8.991], [-6.366, -3.578, 7.66], [-1.544, -0.767, 7.498], [-1.578, 4.622, 7.743], [-7.804, 2.813, 8.199], [-3.25, 5.647, 8.199], [-1.513, 2.858, 8.689], [-5.932, 0.137, 10.11], [-5.13, 2.16, 10.471], [-5.755, -3.535, 11.151], [-7.742, 2.784, 10.137], [-2.053, 0.268, 10.435], [-1.374, 2.934, 10.736], [-1.517, 5.327, 10.995], [-4.687, 5.565, 10.368], [-3.848, 1.087, 12.082], [-4.784, -0.624, 11.489], [-8.317, 2.255, 12.927], [-2.212, 2.5, 12.864], [-2.976, -2.198, 13.183], [-1.934, -0.056, 15.011], [-5.962, -1.61, 13.767], [-4.858, 1.083, 14.148], [-5.626, -4.311, 14.973], [-1.777, 5.754, 15.1], [-4.212, 3.917, 15.132], [-3.882, -1.691, 16.434], [-2.13, 2.326, 16.562], [-3.115, 4.905, 17.804], [-5.382, 2.878, 17.849], [-6.57, -0.512, 18.461], [-0.931, -0.501, 18.256], [-5.922, -3.419, 18.12], [-3.779, 0.494, 18.465], [-3.665, -2.247, 19.836], [-2.295, 2.71, 19.908], [-2.172, 0.01, 21.386], [-6.4, -1.572, 21.498], [-5.021, 0.997, 21.394], [-5.778, -4.546, 21.306], [-2.215, 5.858, 21.542], [-4.43, 3.872, 21.982], [-4.011, -1.904, 23.315], [-2.096, 2.297, 23.384], [-3.335, 4.797, 24.494], [-5.617, 2.848, 24.586]]}, "structure_relaxed_in_r2scan": {"lattice_angstrom": [[-1.594, 8.284, 0.0], [-6.377, -5.523, 0.0], [3.69, 2.251, 39.16]], "species": ["Er", "Er", "Ga", "Ga", "N", "N", "Er", "Er", "Er", "Er", "N", "N", "N", "N", "N", "N", "N", "Ga", "Ga", "Ga", "Ga", "Ga", "Ga", "Ga", "N", "N", "N", "N", "N", "N", "N", "Ga", "Ga", "Ga", "Ga", "Ga", "Ga", "Ga", "N", "N", "N", "N", "N", "N", "N", "Ga", "Ga", "Ga", "Ga", "Ga", "Ga", "Ga", "N", "N", "N", "N", "N", "N", "N", "Ga", "Ga", "Ga", "Ga", "Ga", "Ga", "Ga", "N", "N", "N", "N", "N", "N", "N", "Ga", "Ga", "Ga", "Ga", "Ga", "Ga", "Ga", "N", "N", "N", "N", "N", "N", "N", "Ga", "Ga", "Ga", "Ga", "Ga", "Ga", "Ga", "N", "N", "N", "N", "N", "N", "N", "Ga", "Ga", "Ga", "Ga", "Ga", "Ga", "Ga", "Ga", "Ga", "N", "N", "Ga", "N", "Ga", "N", "N", "N", "N", "Ga", "Ga", "Ga", "N", "Er", "Er", "N", "Er", "N", "Er", "Ga", "N", "Ga", "Ga", "Er", "Er", "Ga", "Ga", "Er", "Er", "Er", "Ga", "Er", "Er", "Ga", "Er", "Er", "Er", "Ga", "Ga", "Er", "Er", "Ga", "Ga", "Er", "Er", "Er", "Ga", "Er", "Er", "Ga", "Er"], "cartesian_positions_angstrom": [[-4.224, 3.003, -15.224], [-4.767, -2.767, -15.038], [-1.316, 3.712, -14.582], [-3.325, 0.233, -14.419], [-4.8, -0.947, -13.791], [-4.51, 4.85, -13.832], [-6.271, 0.345, -12.978], [-0.984, 1.018, -12.697], [-3.284, 3.712, -12.288], [-3.436, -1.798, -12.261], [-1.628, 2.705, -10.84], [-0.023, 0.06, -10.81], [-3.241, 5.466, -10.782], [-6.376, 0.044, -10.717], [-4.732, 2.772, -10.718], [-3.163, -0.074, -10.696], [-4.766, -2.709, -10.642], [-6.38, 1.916, -10.14], [-1.555, 4.602, -10.101], [-6.357, -3.625, -10.062], [-1.532, -0.939, -10.06], [-3.193, 1.748, -10.048], [-4.831, -0.864, -9.965], [-4.844, 4.566, -9.944], [-1.594, 4.593, -8.138], [-6.382, 1.86, -8.139], [-1.574, -0.937, -8.104], [-6.383, -3.671, -8.105], [-3.183, 1.826, -8.092], [-4.791, -0.904, -8.04], [-4.786, 4.599, -8.031], [-6.368, -5.516, -7.473], [-6.396, 0.027, -7.47], [-1.599, 2.761, -7.468], [-4.785, 2.738, -7.458], [-3.174, 5.515, -7.458], [-3.168, -0.01, -7.454], [-4.797, -2.753, -7.438], [-4.786, -2.76, -5.493], [-6.385, 0.007, -5.513], [-3.181, -0.004, -5.502], [-4.783, 2.754, -5.504], [0.001, 0.004, -5.514], [-1.595, 2.764, -5.513], [-3.183, 5.52, -5.506], [-6.381, -3.681, -4.868], [-1.593, 4.602, -4.867], [-4.786, -0.915, -4.873], [-6.38, 1.843, -4.868], [-1.588, -0.922, -4.869], [-3.186, 1.839, -4.87], [-4.782, 4.599, -4.872], [-6.377, -3.682, -2.917], [-1.594, 4.602, -2.917], [-4.783, -0.92, -2.917], [-6.377, 1.841, -2.917], [-1.594, -0.92, -2.917], [-3.188, 1.841, -2.917], [-4.783, 4.602, -2.917], [-4.783, -2.761, -2.277], [-6.377, 0.0, -2.277], [-3.188, 0.0, -2.277], [-4.783, 2.761, -2.277], [0.0, 0.0, -2.277], [-1.594, 2.761, -2.277], [-3.188, 5.522, -2.277], [-4.783, -2.761, -0.32], [-6.377, 0.0, -0.32], [-3.188, 0.0, -0.32], [-4.783, 2.761, -0.32], [0.0, 0.0, -0.32], [-1.594, 2.761, -0.32], [-3.188, 5.522, -0.32], [-6.377, -3.682, 0.32], [-1.594, 4.602, 0.32], [-4.783, -0.92, 0.32], [-6.377, 1.841, 0.32], [-1.594, -0.92, 0.32], [-3.188, 1.841, 0.32], [-4.783, 4.602, 0.32], [-6.377, -3.682, 2.277], [-1.594, 4.602, 2.277], [-4.783, -0.92, 2.277], [-6.377, 1.841, 2.277], [-1.594, -0.92, 2.277], [-3.188, 1.841, 2.277], [-4.783, 4.602, 2.277], [-4.783, -2.761, 2.917], [-6.377, 0.0, 2.917], [-3.188, 0.0, 2.917], [-4.783, 2.761, 2.917], [0.0, 0.0, 2.917], [-1.594, 2.761, 2.917], [-3.188, 5.522, 2.917], [-4.803, -2.772, 4.87], [-6.401, -0.015, 4.897], [-3.179, -0.039, 4.842], [-4.811, 2.769, 4.814], [0.013, 0.037, 4.896], [-1.603, 2.765, 4.901], [-3.147, 5.527, 4.887], [-6.395, -3.645, 5.615], [-1.598, 4.575, 5.629], [-4.797, -0.944, 5.481], [-6.384, 1.834, 5.495], [-1.553, -0.914, 5.5], [-3.21, 1.823, 5.485], [-4.773, 4.624, 5.442], [-4.597, -2.778, 8.234], [-4.406, 2.622, 7.556], [-4.695, -0.926, 7.425], [-4.65, 4.531, 7.361], [-3.187, 0.239, 7.665], [-6.232, 1.84, 7.472], [-6.23, -0.006, 8.185], [-3.259, 1.732, 8.975], [-6.361, -3.576, 7.608], [-1.532, -0.782, 7.481], [-1.563, 4.614, 7.698], [-7.79, 2.827, 8.176], [-3.223, 5.622, 8.222], [-1.488, 2.849, 8.673], [-5.985, 0.171, 10.107], [-5.106, 2.132, 10.471], [-5.727, -3.56, 11.178], [-7.716, 2.863, 10.079], [-1.965, 0.326, 10.436], [-1.318, 2.902, 10.687], [-1.512, 5.212, 11.022], [-4.652, 5.598, 10.344], [-3.859, 1.116, 12.042], [-4.79, -0.633, 11.453], [-8.353, 2.249, 12.839], [-2.193, 2.415, 12.862], [-2.991, -2.115, 13.13], [-1.934, -0.039, 14.931], [-5.979, -1.62, 13.79], [-4.86, 1.064, 14.1], [-5.623, -4.381, 14.903], [-1.77, 5.749, 14.993], [-4.178, 3.948, 15.03], [-3.823, -1.734, 16.297], [-2.11, 2.333, 16.418], [-3.122, 4.915, 17.604], [-5.372, 2.891, 17.762], [-6.517, -0.438, 18.198], [-0.866, -0.481, 17.975], [-5.91, -3.355, 17.904], [-3.65, 0.482, 18.396], [-3.671, -2.268, 19.588], [-2.293, 2.795, 19.644], [-2.27, 0.039, 20.909], [-6.386, -1.606, 21.117], [-5.085, 1.026, 21.13], [-5.801, -4.564, 20.981], [-2.2, 5.878, 21.145], [-4.428, 3.901, 21.601], [-4.023, -1.875, 22.92], [-2.108, 2.332, 22.946], [-3.407, 4.795, 23.984], [-5.673, 2.834, 24.141]]}}], "notes_on_the_results": {"notes": ["in its cell the two crystals have mixed, so the interface isn't abrupt: the barrier there is that of the mixed layer found, and not of the contact's own crystal and face, and the interface energy includes the heat of that reaction, as far as this thin cell and short search let it go", "the search could add or remove atoms at the chemical potentials given, as if from a reservoir, and the interface energy includes what that gained; had the two crystals been their only source, with pure elements left over, the same cells would give 0.32 J/m², or less if those elements reacted in turn", "the learned potential has this contact's own cell up to 4% from r²SCAN's, so its choice of cells, and the strain energy that the interface energy rests on, are less sure", "the bulk lattices, and any relaxation that isn't's, with its printed forces, are from older builds, which hold a lanthanide's 4f shell in the core by other PAW files: pslibrary's, with an added f projector"]}, "run_times": ["structure search with the learned potential PET-MAD (161 atoms): 815 s on 16 vCPUs (AMD EPYC).", "r²SCAN relaxation in our DFT code (161 atoms): 327 s on 16 vCPUs (AMD EPYC).", "r²SCAN single point of a contact's cell in our DFT code (161 atoms): 91 s on 32 vCPUs (Intel Xeon).", "r²SCAN single point of the bulk semiconductor in our DFT code (4 atoms): 3 s on 16 vCPUs (AMD EPYC).", "r²SCAN single points of the bulk references in our DFT code, 2 runs (4 to 16 atoms): 4 to 49 s each on 8 vCPUs (AMD EPYC).", "r²SCAN single points of the bulk references in our DFT code, 3 runs (2 to 4 atoms): 5 to 7 s each on 16 vCPUs (AMD EPYC, Intel Xeon)."]}